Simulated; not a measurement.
{"formula": "GdNi2B2C", "space_group": "I4/mmm", "property": "Bader charges", "method": {"name": "r²SCAN, with Bader's analysis of the density", "program": "our DFT code", "known_error": "In our tests on over 100 crystals, our DFT code's and VASP's mean charges of an element differed by 0.01 e in the median, and by about 0.3 e at most, in perchlorates, where our DFT code's match a calculation with all the electrons."}, "notes": ["A Bader charge is not an oxidation state: in a salt it's usually smaller, and in an alloy it also counts how the atoms share the space.", "Our own script averages the atoms' charges, and gives any maximum of the density on a bond between two like atoms of a non-metal or metalloid to those atoms.", "Electrons between the atoms, as in an electride, count as an atom's unless the density has a maximum there.", "The remaining notes are on the crystal's structure and ground state.", "r²SCAN can choose the wrong magnetic order in a metal."], "caution": "The crystal's structure or ground state is in some doubt; see the notes after the results.", "values": {"mean_charges_e": {"Gd": 1.72, "Ni": -0.13, "B": 0.48, "C": -2.42}, "mean_basin_volumes_Å3": {"Gd": 14.9, "Ni": 11.8, "B": 6.5, "C": 13.6}}, "structure": {"cell": {"a": 3.566, "c": 10.261}, "sites": [["Gd", "2a", 0, 0, 0], ["Ni", "4d", 0, 0.5, 0.25], ["B", "4e", 0, 0, 0.3544], ["C", "2b", 0, 0, 0.5]], "relaxed_in": "r²SCAN", "starting_structure": "a calculated one from the Materials Project"}, "ground_state": {"method": "r²SCAN", "program": "our DFT code", "energy_above_hull_meV_per_atom": 0, "magnetic_order": "ferromagnetic", "kind_of_order_is_decided_in_this_method": false}, "notes_on_the_results": {"notes": ["The remaining notes are on the crystal's structure and ground state.", "The magnetic order is undecided, since the lowest states are too close to rank with confidence."]}, "run_times": {"this_property": ["Our DFT code, r²SCAN single point with Bader charges (6 atoms, 1,600 k-points, spin-polarised): 53 s on 4 vCPUs (AMD EPYC)."]}}